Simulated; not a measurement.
{"formula": "CaY6Se8", "space_group": "Fm-3m", "property": "band gap", "method": {"name": "HSE06, without phonons or spin–orbit coupling", "program": "dft", "known_error": "In our tests HSE06 closed several narrow gaps, of up to 0.3 eV, and an optical one of 0.75 eV. A zero can also be false where the real crystal has a lower symmetry."}, "notes": ["The calculation keeps the crystal's symmetry, so it could miss a gap that needs orbitals or charges to order, or atoms to pair."], "values": {"band_gap_eV": 0.0}, "structure": {"cell": {"a": 11.459}, "sites": [["Ca", "4a", 0, 0, 0], ["Y", "24d", 0, 0.25, 0.25], ["Se", "8c", 0.25, 0.25, 0.25], ["Se", "24e", 0.2537, 0, 0]], "relaxed_in": "r²SCAN+rVV10", "starting_structure": "a calculated one from the Alexandria database"}, "ground_state": {"method": "r²SCAN+rVV10", "program": "dft", "energy_above_hull_meV_per_atom": 14, "band_gap_eV": 0.0, "magnetic_order": "none"}, "run_times": {"this_property": ["HSE06 single point with band energies (15 atoms, 4×4×4 k-mesh, bands at 3 k-points): 47 s on 16 vCPUs (AMD EPYC)."]}}